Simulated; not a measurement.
{"formula": "Ni2RhS4", "space_group": "P-1", "property": "Bader charges", "method": {"name": "r²SCAN, with Bader's analysis of the density", "program": "our DFT code", "known_error": "In our tests on over 100 crystals, our DFT code's and VASP's mean charges of an element differed by 0.01 e in the median, and by about 0.3 e at most, in perchlorates, where our DFT code's match a calculation with all the electrons."}, "notes": ["A Bader charge is not an oxidation state: in a salt it's usually smaller, and in an alloy it also counts how the atoms share the space.", "Our own script averages the atoms' charges, and gives any maximum of the density on a bond between two like atoms of a non-metal or metalloid to those atoms.", "Electrons between the atoms, as in an electride, count as an atom's unless the density has a maximum there.", "The remaining notes are on the crystal's structure and ground state.", "Without a U, r²SCAN can turn an insulating sulfide or selenide with moments into a metal, as r²SCAN did GaV₄S₈ in our tests, though most such metals had no gap in HSE06 either."], "caution": "The crystal's structure or ground state is in some doubt; see the notes after the results.", "values": {"mean_charges_e": {"Ni": 0.66, "Rh": 0.58, "S": -0.48}, "mean_basin_volumes_Å3": {"Ni": 10.2, "Rh": 14.0, "S": 18.2}}, "structure": {"cell": {"a": 3.651, "b": 5.712, "c": 5.793, "alpha": 64.9, "beta": 78.21, "gamma": 84.89}, "sites": [["Ni", "2i", 0.3489, 0.3109, 0.4473], ["Rh", "1a", 0, 0, 0], ["S", "2i", 0.1029, 0.4537, 0.7461], ["S", "2i", 0.415, 0.0377, 0.2531]], "relaxed_in": "r²SCAN", "starting_structure": "a calculated one from the Alexandria database"}, "ground_state": {"method": "r²SCAN", "program": "our DFT code", "energy_above_hull_meV_per_atom": 44, "magnetic_order": "antiferromagnetic"}, "notes_on_the_results": {"notes": ["The remaining notes are on the crystal's structure and ground state.", "The crystal lies 44 meV per atom above another structure of this formula, one from the Materials Project in space group Imma.", "DFT often gives a metal weak moments that the real one lacks, so this one's may not be real."]}, "run_times": {"this_property": ["Our DFT code, r²SCAN single point with Bader charges (14 atoms, 480 k-points, spin-polarised): 2.2 min on 16 vCPUs (AMD EPYC)."]}}